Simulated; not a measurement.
{"film": "amorphous Ga–Zn oxide (Ga:Zn = 2:1)", "defect": "one added H", "method": "Plane-wave PAW DFT in VASP 6.6.1, with the potentials In_d, Ga_d_GW, Zn, O and H, at 450 eV, in a periodic amorphous cell of about 72 metal atoms, made self-consistent at the one k-point (¼, ¼, ¼). Each run begins with a rough one in PBEsol, which in a charged cell gives a BRMIX warning, as it starts from neutral atoms. Every run is a single point at a structure that r²SCAN relaxed in our DFT code, in a cell that a learned potential had quenched. A defect's structure is a minimum from a search about one site. It needn't be the lowest there, nor its charge the stable one. The cell has one defect for about 100 O, and a uniform background cancels any charge. Its O are matched to the perfect film's by the least movement, which also names any vacant site, and a distance from the defect is from the nearest of that site and its H. r²SCAN and LAK are meta-GGAs, and HSE06 is a screened hybrid. A shift is a core electron's binding energy, as XPS sees it, less its element's mean in the perfect cell. An initial-state shift has no hole, and is that of the depth of r²SCAN's 1s level, for the metals too. A shift with the hole comes from the cost in total energy of taking an electron from one atom's O 1s, In 3d, Ga 2p or Zn 2p shell and out of the cell, while the valence electrons relax, without spin, and the atoms and the other core electrons are held. That cost less the 1s level's depth is set against its mean over eight O, or two atoms of that metal, drawn at random from the perfect cell, and the difference is added to the initial-state shift. A defect's cell is aligned with the perfect one on the levels of the half of the atoms that lie furthest from the defect. The atoms described are any hydroxyl's O, the nearest metal to any H on metal and, where electrons are trapped, the nearby metal or pair of metals whose spheres gain most s electrons in r²SCAN. Beside an H, those must also match the metals that hold the electrons in our DFT code. If that leaves no O or no metal, the most changed one is added, which is that within 4 Å whose 1s level the defect moves most, up or down. In, Ga and Zn count as bonded to O within 2.65, 2.35 and 2.5 Å, and to H within 2.45, 2.2 and 2.25, and H to O within 1.3.", "film's_making": "The film is modelled by 8 cubic, periodic and stoichiometric cells of 168 atoms, with no surface and no hydrogen of their own. A learned potential cooled each from a melt, at 10 K/ps from 1,900 to 700 K, at no pressure. r²SCAN relaxed the cells to zero pressure, though a cube keeps a shear stress of about 1 GPa, and aged them: it put a vacancy (neutral, and +2) or a proton at each O, or a hydride beside each metal atom, relaxed, undid that and relaxed again, and kept any form that was over 0.04 eV lower with no O–O or metal–metal bond. A wider search can still find lower ones. A sputtered or ALD film isn't made so, and its structure may differ.", "known_errors": "An initial-state shift can have the wrong sign beside a defect: in our first 450 or so defects, r²SCAN's hole added 0.4 to 1.0 eV at a hydroxyl, and took 0.3 to 1.0 eV from a metal with trapped electrons, 0.2 ± 0.1 from a hydride's metal and 0.1 ± 0.2 from an O beside a vacancy. Beside a charged defect that was alone, with no free carriers, the shifts would be roughly 0.2 eV higher for each positive charge and lower for each negative one, which can be 100% of them, and that isn't added. The few drawn atoms leave the zero of the shifts with a hole unsure by about 0.04 eV, or 8% of a shift of 0.5 eV. In five defects' cells, a cutoff of 600 eV or four k-points moved r²SCAN's shifts by at most 0.01 eV, or 2% of their mean size. Between gases, such shifts were within about 5% of those of PySCF with all electrons, though each metal had only two or three gases. No larger cell was tried, and no second code has repeated a film.", "lab_check": "Against hydroxyls' measured O 1s shifts in eight crystalline hydroxides and oxyhydroxides, r²SCAN's were 14% (0.16 eV) off on average, mostly too small, which passes our bar of 25%. LAK's and HSE06's were 12% off. In amorphous InGaZnO₄, ZnGa₂O₄ and ZnAl₂O₄, seven separations of O 1s from a metal's line, less the same in that metal's own oxide, were 92% (0.23 eV) off in r²SCAN, which misses that bar, though the sources themselves scatter by 0.1 to 0.3 eV. The shifts of metal–metal bonds in GaSe and InSe had the right sign and were 33% too small, but are too few for a test. No shift at a vacancy or a hydride was checked.", "series": "XPS shifts: added H atoms in amorphous Ga–Zn oxide (Ga:Zn = 2:1)", "cell": {"name": "cell 1, site 96", "atoms_with_no_defect": "Ga48 Zn24 O96", "side_Å": 12.83, "film's_density_g/cm³": 5.08}, "charge": "+1", "hydrogen_is": "a hydroxyl", "atoms_within_4_Å_of_the_defect_or_described_below,_by_their_numbers_in_this_cell,_xyz_in_Å": "H 168: 0.00 0.00 0.00; O 120: 0.65 -0.46 0.61; O 122: -1.08 0.81 -0.87; Ga 37: 2.22 -0.69 -0.31; O 98: -1.79 -0.81 1.38; Ga 40: -0.13 -0.68 2.36; Ga 26: -2.32 0.74 0.52; Ga 17: -0.27 2.44 -1.02; O 166: 1.57 -1.25 -1.89; Zn 62: -1.67 -2.25 0.12; Zn 50: -0.28 -1.34 -2.59; O 96: 0.49 3.11 0.55; O 103: 0.05 1.12 3.00; O 124: 3.20 0.91 -0.08; O 156: -1.09 -2.72 -1.59; O 154: 1.32 2.27 -2.08; O 76: -2.04 2.30 1.46; Ga 12: -0.36 2.72 2.15; O 145: 1.48 -1.59 3.01; O 84: 3.34 -1.85 0.52", "about_this_form": ["The film doesn't go back once this defect is undone, so its changes include a lasting rearrangement."], "atoms": [{"line": "O 1s of atom 120", "is": "a hydroxyl's O", "neighbours_(and_how_many_O_each_metal_has)": "Ga at 1.84 Å (4 O), Ga at 1.93 Å (5 O); H at 1.008 Å", "from_the_defect_Å": 1.01, "in_the_perfect_film": "Ga at 1.81 Å (4 O), Ga at 1.86 Å (5 O), Zn at 2.00 Å (4 O)", "moved_from_there_Å": 0.72, "initial-state_shift_in_r²SCAN_eV": 0.66, "of_which_the_change_from_the_perfect_film_eV": 0.99, "shift_with_the_hole_eV": {"r²SCAN": 1.28, "LAK": 1.39, "HSE06": 1.32}}, {"line": "Zn 2p of atom 62", "is": "the most changed metal within 4 Å", "neighbours": "O at 1.87, 1.92, 1.94 and 2.46 Å; nearest metal Ga at 2.82 Å", "from_the_defect_Å": 2.81, "in_the_perfect_film": "O at 1.90, 1.99, 2.00 and 2.03 Å; nearest metal Ga at 2.81 Å", "moved_from_there_Å": 0.6, "initial-state_shift_in_r²SCAN_eV": 0.76, "of_which_the_change_from_the_perfect_film_eV": 0.62, "shift_with_the_hole_eV": {"r²SCAN": 0.65, "LAK": 0.62, "HSE06": 0.66}}], "other_atoms_within_4_Å": {"columns": "the atom (and its neighbours), its distance from the defect in Å, its initial-state shift in r²SCAN, and the change in that from the perfect film, in eV", "rows": ["O 122 (Ga2, was Ga2Zn) 1.60 0.00 -0.12", "Ga 37 (4 O) 2.35 0.11 0.21", "O 98 (Ga2Zn) 2.41 0.22 0.55", "Ga 40 (5 O) 2.46 0.17 0.32", "Ga 26 (4 O) 2.49 0.03 0.24", "Ga 17 (4 O) 2.66 0.06 -0.07", "O 166 (Ga2Zn) 2.76 -0.25 0.08", "Zn 50 (3 O) 2.93 0.51 -0.03", "O 96 (Ga2Zn) 3.19 0.08 -0.03", "O 103 (Ga3) 3.20 0.44 -0.07", "O 124 (Ga3) 3.33 0.90 0.00", "O 156 (GaZn2) 3.33 0.11 0.23", "O 154 (Ga2Zn2) 3.35 0.64 0.01", "O 76 (Ga2Zn) 3.40 0.09 0.08", "Ga 12 (4 O) 3.48 0.19 -0.01", "O 145 (Ga3) 3.71 0.01 0.23", "O 84 (Ga3) 3.85 0.16 0.18"]}, "initial-state_shifts_in_r²SCAN_of_the_cell's_95_O_other_than_a_hydroxyl's": {"mean_change_from_the_perfect_film_of_the_11_within_4_Å_eV": 0.1, "greatest_eV": {"here": 1.01, "at_the_same_sites_in_the_perfect_film": 0.99}, "number_over_+0.8_eV": {"here": 5, "at_the_same_sites_in_the_perfect_film": 5}}, "rough_addition_to_the_shifts_beside_the_defect_if_it_were_alone,_with_no_background_or_free_carriers,_as_a_point_charge_in_the_film's_calculated_static_permittivity_eV": 0.25, "mean_seconds_for_one_hole_on_16_vCPUs,_with_the_last_two_starting_from_r²SCAN's_orbitals": {"the start in PBEsol": 303, "r²SCAN": 335, "LAK": 392, "HSE06": 3626}, "run_times": ["r²SCAN ground state, with core levels and field gradients, in VASP, 2 runs (168 to 169 atoms): 545 to 550 s each on 16 vCPUs (AMD EPYC, Intel Xeon).", "single points with a core hole in r²SCAN, then LAK, then HSE06, in VASP, 2 runs (169 atoms): 4,519 to 4,798 s each on 16 vCPUs (AMD EPYC).", "LAK ground state, with core levels and field gradients, in VASP (169 atoms): 512 s on 16 vCPUs (AMD EPYC).", "HSE06 ground state, with core levels and field gradients, in VASP (169 atoms): 3,350 s on 16 vCPUs (Intel Xeon)."]}